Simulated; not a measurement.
{"material": "amorphous Zr₁O₁.₇₁N₀.₁₉ on monolayer WSe₂", "family": "amorphous insulators on monolayer channels", "design": {"channel": "WSe2", "host": "Zr", "guest": null, "share": 0.4, "nitrogen": 0.1}, "what": "band alignment of amorphous Zr₁O₁.₇₁N₀.₁₉ and monolayer WSe₂, as the mean of 16 stacks", "method": "A stack is periodic, with one perfect trigonal prismatic sheet of 12 formula units between the two faces of a film of the insulator. The film was melted and quenched alone by the learned potential PET-MAD, with every mass set to 25 u, and four hydrogens on each face, which extra anions balance (two H₂O in an oxide). Restraints kept it within 21 Å, the anions apart, and each hydrogen on an anion near its face. That potential, with D3's dispersion, laid the sheet on the film and set the stack's height. Then r²SCAN+rVV10 relaxed its atoms for up to about eight steps at Γ, and r²SCAN at one other k-point lined up the sheet and the film's middle by the potentials at their atoms. The insulator's edges are medians over 6 cells of the glass alone, which PET-MAD quenched and r²SCAN relaxed. They are from PBE0 with 1/ε∞ of exact exchange, in one snapshot of PET-MAD's zero-point and 300 K vibrations. The sheet is cut from the 2H crystal, as r²SCAN+rVV10 relaxes that. Its edges are the free sheet's in HSE06, each moved as spin–orbit coupling moves r²SCAN's. The code is our DFT code, but for the crystal, the spin–orbit shifts and the glass's ε∞, which are VASP's. The optical permittivity is from r²SCAN in VASP.", "check_against_measurements": {"summary": "This method failed its check, against 20 barriers for holes by photoemission on MoS₂ and WS₂ of one or more layers. A change of insulator was 1.31 eV off (root mean square), where 0.5 was allowed and predicting no change gives 1.28. The values were 1.0 eV off, and the worst, one each of TiO₂ and ZnO, 2.5 eV. Three changes of channel on silica were 0.95 eV off, against 0.57. Six conduction edges by internal photoemission were from 0.4 eV too low to 1.4 eV too high. These figures are from before hydrogen was tethered to the anions in the melt. The channel's gap, which the barrier for electrons subtracts, is unchecked, as are the density, the permittivity and the bonds.", "properties": {}}, "caveats": ["The barriers rest on the dipoles of the film's faces, which the potential and the assumed amount of hydrogen set, and the standard errors leave that out. The potential feels no long-range field, and nothing keeps a film unpolarised. So a stack's barriers are for the film's middle, between faces whose own can differ by 2 eV. An insulator that is grown on a sheet may meet it quite differently, and its screening of the sheet's gap isn't included.", "A stack has a gap if r²SCAN gives it over 0.3 eV at its one k-point. The others are averaged in, and the mean is unsound if they are the majority.", "By our own rule, a cell is partly crystallised if its cations' strongest Bragg peak is over half a perfect crystal's. Glassy ones have 0.15 to 0.4 of it, and some lie between.", "The hybrid's gaps of these glasses can miss those of real films by about 2 eV either way. Silica's is 9.9 eV against a measured 8.9 (Afanas'ev and Stesmans, 2000).", "The quick quench leaves defects in some films, such as molecules of water, or silicon with under four anions."], "percent_of_stacks_with_a_gap": 100.0, "channel_gap_ev": 1.763, "values": {"electron_barrier_ev": 0.784, "hole_barrier_ev": 2.19, "insulator_gap_ev": 4.737, "density_g_cm3": 5.186, "optical_permittivity": 4.748}, "standard_errors_of_sampling": {"electron_barrier_ev": 0.077, "hole_barrier_ev": 0.1, "insulator_gap_ev": 0.108, "density_g_cm3": 0.04, "optical_permittivity": 0.043}, "standard_deviation_between_stacks_ev": 0.251, "with_the_glass_edges_from": {"r2scan": {"electron_barrier_ev": 0.464, "hole_barrier_ev": 1.497}, "hse06": {"electron_barrier_ev": 0.798, "hole_barrier_ev": 2.071}, "dielectric_dependent_pbe0_at_rest": {"electron_barrier_ev": 1.024, "hole_barrier_ev": 2.266}}, "partly_crystallised_but_counted_with_the_rest": {"stacks": "0 of 16", "cells_of_the_glass": "0 of 6"}, "estimate_for_four_sheets": {"how": "No such stack was calculated. Four free sheets' edges are placed by the potentials at their outermost sheet's atoms, in the monolayer's line-up. They are from a 6×6 k-mesh, which can widen the gap by about 0.1 eV.", "electron_barrier_ev": 0.9, "hole_barrier_ev": 2.247, "channel_gap_ev": 1.59}, "definitions": "The barrier for holes is the channel's valence edge less the insulator's, and that for electrons is the insulator's conduction edge less the channel's. By our own rule, the glass's valence edge passes over one filled level for every 20 anions, which in oxides usually puts it 0.2 to 0.7 eV under the highest, and with nitrogen can put it further. Its conduction edge passes over up to as many empty levels that are spread over fewer than ten atoms.", "run_times": ["r²SCAN and HSE06 on the channel in our DFT code, 2 runs (3 to 12 atoms): 24 to 45 s each on 16 vCPUs (AMD EPYC, Intel Xeon).", "melt, quench and vibrations of the glass with PET-MAD, 6 runs (99 atoms): 1,173 to 2,043 s each on 4 vCPUs (AMD EPYC, Intel Xeon).", "r²SCAN relaxation of the glass in our DFT code, 6 runs (99 atoms): 108 to 392 s each on 16 vCPUs (AMD EPYC).", "levels of the glass in our DFT code, once with HSE06 and twice with dielectric-dependent PBE0, 6 runs (99 atoms): 217 to 528 s each on 16 vCPUs (AMD EPYC, Intel Xeon).", "melt and quench of the film with PET-MAD, 16 runs (131 atoms): 1,052 to 2,752 s each on 4 vCPUs (AMD EPYC, Intel Xeon).", "relaxation of the sheet on the film with PET-MAD and D3, 16 runs (167 atoms): 321 to 885 s each on 4 vCPUs (AMD EPYC, Intel Xeon).", "r²SCAN+rVV10 relaxation of the stack in our DFT code, 16 runs (167 atoms): 103 to 234 s each on 16 vCPUs (AMD EPYC, Intel Xeon)."]}